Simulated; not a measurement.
{"formula": "NbOBr2", "space_group": "C2", "property": "one free layer's structure and bands, and the energy to peel it off the crystal", "method": {"name": "r²SCAN+rVV10, with HSE06 for the gap that is marked so", "program": "dft", "known_error": "In our tests its exfoliation energies lay within the wide scatter of measurements for three crystals and 35% under the one measurement for a fourth, the gaps of 11 monolayers were on average a fifth narrower than tunnelling spectra give on a substrate (which itself narrows them), and the ionisation energies of three dichalcogenides were within 0.15 eV of the usual values on a substrate, so that with the narrow gaps their affinities came out 0.4 to 0.6 eV too large, while wide-gap BN's ionisation energy was 1.5 eV too small. Those tests were all without HSE06."}, "notes": ["X lies along the layer's a, and Y along its b.", "The layer's values leave out spin–orbit coupling.", "The shortest contact between the crystal's layers is Br–Br.", "The layer was relaxed with about 14 Å of vacuum between its images, keeping its symmetry, and wasn't tested for distortions or unstable vibrations. Its cell is converged to about 0.3% by its stress, with any steps made between relaxations in fixed cells.", "The space group and the ground state are the bulk crystal's, as are the sizes of the errors in the later notes, though their warnings about the method hold for the layer too."], "caution": "Some of these results are doubtful; see the notes after them.", "structure": {"free_layer": {"layer_group_in_its_standard_setting": "pm2m", "cell": {"a": 3.875, "b": 7.0, "gamma": 90.0}, "columns": ["element", "x", "y", "height_Å"], "atoms": [["Nb", 0.2345, 0.2143, 0.0], ["Nb", 0.2345, 0.7857, 0.0], ["O", 0.7657, 0.2208, 0.0], ["O", 0.7657, 0.7792, 0.0], ["Br", 0.2701, 0.0, -2.103], ["Br", 0.2768, 0.5, -1.775], ["Br", 0.2768, 0.5, 1.775], ["Br", 0.2701, 0.0, 2.103]], "relaxed_in": "r²SCAN+rVV10"}, "bulk_crystal": {"cell": {"a": 13.946, "b": 3.874, "c": 7.015, "beta": 105.41}, "sites": [["Nb", "4c", 0.0004, 0, 0.2858], ["O", "4c", 0.001, 0.5308, 0.2789], ["Br", "4c", 0.1323, 0.0418, 0.0688], ["Br", "4c", 0.1557, 0.0362, 0.584]], "relaxed_in": "r²SCAN+rVV10", "starting_structure": "a calculated one from the Materials Project"}}, "values": {"exfoliation_energy_meV_per_Å2": 14.9, "exfoliation_energy_meV_per_atom": 51, "layer_band_gap_eV": 1.12, "layer_gap_is_direct": false, "layer_least_direct_gap_eV": 1.33, "layer_valence_top_at": "X", "layer_conduction_bottom_at": "Y", "layer_band_gap_hse06_eV": 1.84, "layer_ionisation_energy_eV": 5.97, "layer_electron_affinity_eV": 4.85, "layer_magnetic_order": "none", "layer_thickness_between_outermost_nuclei_Å": 4.21, "layer_strain_when_freed_percent": {"least": -0.2, "greatest": 0.0}, "layer_spacing_in_the_crystal_Å": 6.72, "shortest_contact_between_layers_Å": 3.7}, "ground_state": {"method": "r²SCAN+rVV10", "program": "dft", "energy_above_hull_meV_per_atom": 0, "magnetic_order": "none"}, "notes_on_the_results": {"notes": ["Where the edges lie is less sure than the gap, since other valleys may come close.", "In HSE06, by the DFT code, at the same positions and without spin–orbit coupling, the layer's gap is 1.84 eV, indirect by 0.21 eV. The crystal's gap in HSE06 is 1.78 eV.", "The remaining notes are on the crystal's structure and ground state.", "At its size, the gap in r²SCAN+rVV10 is typically 20 to 40% too narrow, by our tests, and can be under half the real one."]}, "run_times": {"this_property": ["r²SCAN+rVV10 single point, 5 runs (8 atoms): from 12 s (24 k-points, cell with vacuum) to 14 s (96 k-points) on 4 vCPUs (AMD EPYC), summing to 66 s.", "r²SCAN+rVV10 relaxation in a fixed cell, 4 runs (8 atoms, 24 k-points, cell with vacuum): from 6 s to 14 s (both of those: 5 steps) on 16 vCPUs (AMD EPYC), summing to 37 s.", "r²SCAN+rVV10 single point with band energies, 2 runs (8 atoms, 24 k-points, cell with vacuum): 12 s (bands at 45 k-points) and 13 s (bands at 51 k-points) on 16 vCPUs (AMD EPYC).", "r²SCAN+rVV10 single point with band energies (8 atoms, 24 k-points, bands at 13 k-points, cell with vacuum): 15 s on 4 vCPUs (AMD EPYC).", "HSE06 single point with band energies (8 atoms, 30 k-points, bands at 3 k-points): 28 s on 32 vCPUs (AMD EPYC).", "HSE06 single point with band energies (8 atoms, 96 k-points, bands at 3 k-points): 28 s on 16 vCPUs (AMD EPYC).", "Together these used 44 vCPU-minutes."]}}